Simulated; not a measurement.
{"formula": "PtSn5", "space_group": "I4/mcm", "property": "optical response and colour of a metal", "method": {"name": "r²SCAN", "program": "dft", "known_error": "In our tests on 21 metals, its reflectance near 633 nm missed the measured one by 4 percentage points in the median, but by 19 to 28 in copper, TiN and AuAl₂, and in an earlier test by 38 in VN."}, "notes": ["The spectrum is that of independent particles, without local fields or spin–orbit coupling. The free electrons' damping isn't calculated, but taken as 0.1 eV. The transitions between bands are smeared by 0.1 eV, and their lifetimes, which would smooth peaks and dips, are left out.", "A reflectance is a flat surface's at normal incidence, and the colour is that of its mirror reflection in daylight. They and ε are means over polarisations. The film is free-standing and has that mean ε, and the sunlight is AM1.5G. The sphere is far smaller than the wavelength, and a value for a range is a mean over photon energy.", "The lowest plasmon is taken as the first energy at which ε₁ rises through zero with an ε₂ under 2, or under 5 if that zero is sharp. The strongest peak of energy loss can lie far higher. Over 8 eV ε₁ often grazes zero, so the plasmon can be many eV wide, and another zero could have counted. Its energy hasn't been tested against measurement.", "The remaining notes are on the crystal's structure and ground state.", "r²SCAN puts grey tin, the reference for Sn, about 0.1 eV per atom too far below white tin, the metal (against the real difference in Mehl et al., arXiv:2010.07168). So a metal's formation energy can be about 0.1 eV too high for each Sn atom, as our fit to measured intermetallics also finds, with a wide scatter. That changes its energy above the hull only where elemental Sn is a competing phase."], "values": {"unscreened_plasma_energy_of_free_electrons_eV": 4.74, "least_unscreened_plasma_energy_over_polarisations_eV": 4.57, "polarisation_of_plasmon_and_onset": "none, as they are those of the mean ε", "lowest_plasmon_eV": 14.22, "interband_onset_eV": null, "reflectance_percent": {"450 nm": 70, "550 nm": 71, "633 nm": 71, "650 nm": 71}, "permittivity_at_633_nm": {"ε1": -16, "ε2": 34}, "interband_ε2": {"0.5 eV": 115, "0.75 eV": 76, "1 eV": 63, "1.25 eV": 60, "1.5 eV": 44, "2 eV": 32, "3 eV": 15, "5 eV": 5.0}, "plasmonic_quality_−ε1/ε2_at_633_nm": 0.48, "colour_CIELAB": {"L*": 87, "a*": 0, "b*": 1, "C*": 1}, "sunlight_absorbed_by_an_opaque_piece_percent": 27, "daylight_through_a_10_nm_film_percent": 13, "width_of_hyperbolic_range_eV": 0.0, "absorption_of_a_small_sphere_in_water_um2_per_um3": {"400 to 700 nm": 9.9, "700 to 1350 nm": 2.7}, "mean_interband_ε2_from_800_to_2500_nm": 69}, "structure": {"cell": {"a": 6.507, "c": 14.497}, "sites": [["Pt", "4a", 0, 0, 0.25], ["Sn", "4c", 0, 0, 0], ["Sn", "16l", 0.1632, 0.6632, 0.1504]], "relaxed_in": "r²SCAN", "starting_structure": "a calculated one from the Alexandria database"}, "ground_state": {"method": "r²SCAN", "program": "dft", "energy_above_hull_meV_per_atom": 174, "magnetic_order": "none"}, "notes_on_the_results": {"notes": ["The free electrons' plasma energy is 4.74 eV (4.6 across c and 5.1 along c). With the transitions between bands, the lowest plasmon lies at 14.22 eV, where the mean ε₁ rises through zero and ε₂, with the free electrons' part, is 0.41.", "The mean ε₂ of the transitions between bands is already over 1 at 0.3 eV, the lowest energy that is looked at, so no onset is given. A clear window, in which it stays under 1 just above the plasmon, is looked for only where the plasmon lies under 5 eV.", "At 633 nm, depending on the polarisation, it reflects 69% across c and 74% along c, a contrast of 5 points.", "The absorption of a small sphere of it in water has no strong, clear peak between 0.5 and 5 eV, but rises to 82 μm² per μm³ by 5 eV. The sphere's plasmon needs ε₁ near −3.5 and a small ε₂.", "The remaining notes are on the crystal's structure and ground state.", "The crystal's relaxation began in space group C2/m with 12 atoms in the primitive cell, and ended within 0.03 Å of the higher symmetry of space group I4/mcm."]}, "run_times": {"this_property": ["r²SCAN single point with independent-particle optics (12 atoms, 180 k-points, 185 bands, k·p interpolation between the k-points): 70 s on 16 vCPUs (Intel Xeon)."]}}